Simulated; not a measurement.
{"formula": "SrIrAs", "space_group": "I4_1md", "property": "electric field gradients and quadrupole couplings", "method": {"name": "r²SCAN", "program": "dft", "known_error": "These runs use's own PAW data, which differ from the ground state's."}, "notes": ["The gradients are for atoms at rest. Vzz is the tensor's principal value of largest size. A coupling is the size of eQVzz/h, for the isotope's tabulated quadrupole moment Q (Stone, IAEA, INDC(NDS)-0833, 2021).", "Spin–orbit coupling is left out, which can move the gradients at and beside Ir. In our tests it moved some heavy elements' by next to nothing, and Bi's in Bi₂Se₃ by over half."], "caution": "Some of these results are doubtful; see the notes after them.", "values": {"sites": {"Sr": {"Vzz_1e21_V_per_m2": -2.84, "asymmetry": 0.46, "isotope": "87Sr", "quadrupole_coupling_size_MHz": 20.9, "highest_NQR_line_MHz": 3.43}, "Ir": {"Vzz_1e21_V_per_m2": 19.2, "asymmetry": 0.92, "Vzz_axis": "at right angles to c", "isotope": "191Ir", "quadrupole_coupling_size_MHz": 379, "highest_NQR_line_MHz": 214}, "As": {"Vzz_1e21_V_per_m2": 2.4, "asymmetry": 0.73, "isotope": "75As", "quadrupole_coupling_size_MHz": 18.1, "highest_NQR_line_MHz": 9.8}}}, "structure": {"cell": {"a": 4.395, "c": 14.077}, "sites": [["Sr", "4a", 0, 0, 0], ["Ir", "4a", 0, 0, 0.4117], ["As", "4a", 0, 0, 0.5827]], "relaxed_in": "r²SCAN", "starting_structure": "a calculated one from the Alexandria database"}, "ground_state": {"method": "r²SCAN", "program": "dft", "energy_above_hull_meV_per_atom": 77, "magnetic_order": "none"}, "notes_on_the_results": {"notes": ["By Löwdin's projections in the DFT code, Ir's d orbitals hold 8.19 electrons, and dxy + dx²−y² − (dxz + dyz)/2 − dz² is −0.32, with z along the axis of Vzz. These counts move charge from anions to cations, so they compare only between sites with like neighbours, and to about 0.03 electron. A positive imbalance makes Vzz more positive, but uneven p orbitals, which aren't counted, often outweigh it.", "The gradient at Ir is less sure than the known error says.", "At Sr and As, a coarser mesh of k-points may change the gradient by up to a quarter, or by 0.04 × 10²¹ V/m² where it is small.", "Where the asymmetry is near 1, Vzz's sign and axis say little.", "The remaining notes are on the crystal's structure and ground state.", "The crystal lies 77 meV per atom above another structure of this formula, one built by analogy with a form of SrIrP, in space group P2_13."]}, "run_times": {"this_property": ["r²SCAN single point with electric field gradients (6 atoms, 3,087 k-points): 85 s on 4 vCPUs (Intel Xeon).", "r²SCAN single point with electric field gradients on a coarser k-mesh as a check (6 atoms, 1,600 k-points): 52 s on 4 vCPUs (Intel Xeon).", "r²SCAN single point (6 atoms, 800 k-points): 37 s on 4 vCPUs (Intel Xeon).", "Together these used 12 vCPU-minutes."]}}